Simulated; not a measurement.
{"formula": "La3RuCu", "space_group": "P-1", "property": "plasma frequency and Fermi velocity", "method": {"name": "r²SCAN", "program": "The DFT code and BoltzTraP2 26.3.1", "known_error": "In our tests on 28 metals, its plasma frequencies missed the measured ones by 13% in the median and were mostly too high, most of all in the magnets Fe and FeSn, at 1.7 and 2.6 times the measured."}, "notes": ["BoltzTraP2 interpolated the bands from 3106 irreducible k-points. The sums over the Fermi surface are at 300 K, without spin–orbit coupling. The plasma frequency is Drude's, unscreened. All electrons are taken to have one mean free path λ, which isn't calculated. Correlations that make electrons heavier are left out."], "structure": {"cell": {"a": 5.976, "b": 6.936, "c": 7.492, "alpha": 72.42, "beta": 83.98, "gamma": 68.41}, "sites": [["La", "2i", 0.0489, 0.4274, 0.2912], ["La", "2i", 0.2553, 0.791, 0.922], ["La", "2i", 0.3983, 0.841, 0.374], ["Ru", "2i", 0.098, 0.1329, 0.6035], ["Cu", "2i", 0.2921, 0.175, 0.9764]], "relaxed_in": "r²SCAN", "starting_structure": "a calculated one from the Alexandria database"}, "values": {"plasma_frequency_eV": 2.41, "rms_fermi_velocity_1e5_m_per_s": 3.0, "resistivity_times_mean_free_path_1e-16_ohm_m2": 27.1, "lowest_plasma_frequency_eV": 2.0, "highest_plasma_frequency_eV": 2.75, "resistivity_times_mean_free_path_along_best_axis_1e-16_ohm_m2": 21.4, "resistivity_times_mean_free_path_along_worst_axis_1e-16_ohm_m2": 36.8}, "ground_state": {"method": "r²SCAN", "program": "dft", "energy_above_hull_meV_per_atom": 64, "magnetic_order": "none"}, "notes_on_the_results": {"notes": ["The plasma frequency is 2.75 eV at 2° from a, 2.43 at 3° from the normal to the ac plane and 2.00 at 8° from c, with a root mean square of 2.41. On their own k-mesh, these sums have 0.68 states per eV and atom at the Fermi level.", "The resistivity times λ is 21.4 × 10⁻¹⁶ Ω m² at 3° from a, 27.1 at 4° from the normal to the ac plane and 36.8 at 6° from c, with a harmonic mean of 27.1."]}, "run_times": {"this_property": ["r²SCAN single point with band energies, 9 runs (10 atoms, 210 k-points): from 26 s (bands at 320 k-points) to 94 s (bands at 1,036 k-points) on 16 vCPUs, summing to 8.8 min.", "BoltzTraP2, band interpolation and Boltzmann transport, 4 runs (10 atoms, 7 bands): from 2 s (158 irreducible k-points) to 45 s (3,106 irreducible k-points) on 4 vCPUs (Intel Xeon), summing to 55 s.", "Together these used 2.4 vCPU-hours."]}}